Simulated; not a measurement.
{"formula": "Na2CaCuBr5", "space_group": "Cmc2_1", "property": "relaxed structure and formation energy", "method": {"name": "r²SCAN+rVV10", "program": "dft"}, "notes": ["A learned potential took the relaxation's first steps, and DFT finished it. No distortion of lower symmetry was looked for, except any that an order of spins or orbitals brings, so the crystal may be unstable against one.", "The hull is built from a list of measured and predicted phases of these elements, in the same method. Most of those were relaxed by a learned potential and then loosely by DFT, which in a few left the potential's cell as it was.", "In our tests the cohesive energies of 22 transition metals missed by 0.4 eV per atom on average, and a compound carries its elements' errors in proportion.", "A label such as Na1 counts that element's sites, in the structure's order.", "The formation energy is relative to bcc Na, fcc Ca, fcc Cu and solid Br₂.", "Our list of phases has no other structure of this formula, so none was compared.", "r²SCAN binds monovalent Cu in halides too weakly against divalent Cu and the metal, by 0.3 to 0.5 eV for each Cu atom in our tests against measurement. So it makes the real CuCl, CuBr and CuI unstable, and halides with less Cu too stable.", "r²SCAN+rVV10 puts Cu's and Ag's filled d levels too high, so such a compound's gap is typically 1 to 2 eV too narrow, and can close."], "values": {"formation_energy_eV_per_atom": -1.606, "energy_above_hull_meV_per_atom": 39, "cohesive_energy_eV_per_atom": 3.39, "band_gap_eV": 2.52, "gap_is_direct": true, "least_direct_gap_eV": 2.52, "density_g_per_cm3": 3.81, "volume_Å3_per_atom": 26.56, "magnetic_order": "none", "dimensions_of_bonding": 3, "is_polar": true, "nearest_neighbours_Å": {"Cu–Br": 2.4, "Ca–Br": 2.86, "Na–Br": 2.98}, "neighbours": {"Na1": "8 Br (5 at 2.98 to 3.09 and 3 at 3.67 to 3.76 Å)", "Na2": "8 Br at 3.00 to 3.68 Å [1 more Br at 4.24 Å]", "Ca": "6 Br (2 at 2.86 and 4 at 2.88 Å) [CaBr₆ octahedron]", "Cu": "4 Br (1 at 2.40, 2 at 2.44 and 1 at 2.49 Å) [CuBr₄ tetrahedron, angles 103 to 114°]", "Br1": "2 Cu at 2.44 Å (114° apart), 1 Ca at 2.88 Å and 2 Na at 3.09 and 3.68 Å", "Br2": "1 Cu at 2.49 Å, 2 Ca at 2.88 Å and 1 Na at 3.55 Å", "Br3": "2 Ca at 2.86 Å (91° apart) and 3 Na (2 at 3.30 and 1 at 3.67 Å)", "Br4": "1 Ca at 2.88 Å and 4 Na (2 at 3.00 and 2 at 3.08 Å)", "Br5": "1 Cu at 2.40 Å and 4 Na (2 at 2.98 and 2 at 3.00 Å)"}, "shortest_distances_of_other_pairs_Å": {"Ca–Cu": 3.46, "Na–Cu": 3.95}, "lowest_mixture_of_other_formulas": [{"formula": "NaBr", "space_group": "Fm-3m", "share_of_atoms": 0.444, "formation_energy_eV_per_atom": -1.8, "structure_is_from": "the Materials Project"}, {"formula": "CaBr2", "space_group": "R-3m", "share_of_atoms": 0.333, "formation_energy_eV_per_atom": -2.298, "structure_is_from": "Alexandria"}, {"formula": "Cu3Br4", "space_group": "P-43m", "share_of_atoms": 0.194, "formation_energy_eV_per_atom": -0.405, "structure_is_from": "OQMD"}, {"formula": "Cu", "share_of_atoms": 0.028}], "energy_above_that_mixture_meV_per_atom": 39}, "structure": {"cell": {"a": 4.077, "b": 18.176, "c": 12.904}, "sites": [["Na", "4a", 0, 0.0955, 0], ["Na", "4a", 0, 0.1117, 0.3303], ["Ca", "4a", 0, 0.1993, 0.6403], ["Cu", "4a", 0, 0.4367, 0.2417], ["Br", "4a", 0, 0.041, 0.6433], ["Br", "4a", 0, 0.3059, 0.2978], ["Br", "4a", 0, 0.2974, 0.9853], ["Br", "4a", 0, 0.357, 0.6573], ["Br", "4a", 0, 0.5022, 0.4037]], "relaxed_in": "r²SCAN+rVV10", "before_relaxation": {"source": "a calculated one from the Alexandria database", "space_group": "Cmc2_1", "cell": {"a": 4.143, "b": 18.805, "c": 13.392}, "sites": [["Na", "4a", 0, 0.0799, 0], ["Na", "4a", 0, 0.1117, 0.3149], ["Ca", "4a", 0, 0.2034, 0.6198], ["Cu", "4a", 0, 0.4294, 0.2314], ["Br", "4a", 0, 0.0482, 0.6344], ["Br", "4a", 0, 0.2997, 0.2717], ["Br", "4a", 0, 0.2999, 0.9693], ["Br", "4a", 0, 0.3588, 0.6397], ["Br", "4a", 0, 0.5, 0.3837]]}}, "notes_on_the_results": {"notes": ["Through its 8 Br, Na1 shares faces with 3 Na, edges with 3 Na, 3 Ca and 2 Cu, and corners with 4 Na, 3 Ca and 2 Cu. Through its 8 Br, Na2 shares faces with 3 Na, edges with 3 Na, 3 Ca and 2 Cu, and corners with 4 Na, 3 Ca and 1 Cu. Through its 6 Br, Ca shares edges with 6 Na, 2 Ca and 2 Cu, and corners with 6 Na. Through its 4 Br, Cu shares edges with 4 Na and 2 Ca, and corners with 3 Na and 2 Cu (Cu–Br–Cu 114°).", "The CaBr₂ in the mixture lies 7 meV per atom below a measured form, which is in space group Pnnm (COD 4031227).", "No moments survive from a start with parallel spins.", "The band gap is direct, at Γ."], "on_the_method": {"known_error": "On compounds with a large volume per atom in our tests, it missed measured formation enthalpies by 0.06 eV per atom and volumes by 1.7% on average. Its competing phases and elements may have used any of our builds. Put on one zero, their energies agreed within 0.13 meV per atom in nine of ten, but about one magnetic run in fifty ended in another state."}}, "run_times": {"relaxation_and_ground_state": ["The learned potential PET-MAD, first guess at the structure, which DFT may not use (18 atoms): 19 s on 4 vCPUs (AMD EPYC).", "r²SCAN+rVV10 single point (18 atoms, 20 k-points, spin-polarised): 44 s on 4 vCPUs (Intel Xeon).", "r²SCAN+rVV10 single point (18 atoms, 80 k-points): 13 s on 16 vCPUs (Intel Xeon).", "r²SCAN+rVV10 relaxation (18 atoms, 20 k-points, 6 steps): 37 s on 16 vCPUs (Intel Xeon).", "r²SCAN+rVV10 single point with band energies (18 atoms, 20 k-points, bands at 48 k-points): 21 s on 16 vCPUs (Intel Xeon).", "r²SCAN+rVV10 single point with band energies (18 atoms, 20 k-points, bands at 4 k-points): 27 s on 4 vCPUs (Intel Xeon).", "Together these used 25 vCPU-minutes."]}}